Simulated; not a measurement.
{"property": "adsorption energy", "adsorbate": "CF", "adsorbate_name": "carbon monofluoride", "adsorbate_formula": "CF", "surface": "bare α-Al₂O₃(0001)", "series": ["Adsorption of CFx on bare α-Al₂O₃(0001), changing the number of F", "Adsorption of CF on bare oxides, changing the oxide", "Adsorption of CF on α-Al₂O₃(0001), changing how the surface is ended"], "definition": "The energy of the slab with one adsorbate, less those of the relaxed clean slab and the free adsorbate, so that a negative one means binding. It has no zero-point, thermal or spin–orbit term.", "method": "Plane-wave PAW DFT in our DFT code, with a dipole correction and Gaussian smearing of 0.01 eV, extrapolated to none. r²SCAN+rVV10 relaxed the slabs at a cutoff of 570 eV with the Γ point. rev-vdW-DF2, RPBE-D3, HSE06-D3 and ωB97M-V are self-consistent single points on those structures, at 510 eV (570 for ωB97M-V). D3 is the dftd3 library's, with zero damping for RPBE and Becke–Johnson damping for HSE06. VASP 6.6.1 repeated the main single points at 600 eV, from two starts of the spins and with a free moment. The free adsorbate is in a box, at Γ. Our DFT code's cutoffs are the middle of a smooth edge, and its single points have its search for lower electronic states. Its runs with the adsorbate are spin-polarised, with the total moment held.", "slab": "The slab was cut from the bulk crystal, with 4 Al–O₃–Al layers, of which the lowest is held. Its back is bare and relaxed. Its cell has 56 Al and 84 O, and one adsorbate on one side, which is 0.73 per nm².", "search": "The learned potential PET-MAD with D3 proposed poses from 80 starts and 24 further moves, and a second search proposed other sites for a product. DFT took a few steps in 13 trials, and went on to relax 4. The search was for the whole molecule, and didn't look for its reactions, whose products may lie much lower. Starts were put in contact, so a barrier may lie between the gas and a structure here.", "known_errors": "Against 25 measured energies of small molecules on bare MgO, TiO₂ and ZnO, r²SCAN+rVV10 passed our check. It missed them by 0.12 eV on average (20% of their mean), always binding too strongly, and changes between like cases by 0.08 eV (23%). The other methods' errors in the energies were 9% in rev-vdW-DF2, 17% in RPBE-D3, 24% in HSE06-D3 and 19% in ωB97M-V. None of those adsorbates had F, so this case counts as unchecked. In 76 adsorptions of molecules on silicon and, less often, its oxide and nitride, mostly weak ones, the mean differences from our values corrected to CCSD(T) were 8% (0.05 eV) for r²SCAN+rVV10, 10% for rev-vdW-DF2, 12% for ωB97M-V, 15% for RPBE-D3 and 17% for HSE06-D3. In 70 random cases, two searches that were at least as thorough as this one differed by over 0.05 eV in five (by up to 1.2 eV, or about 50%), and in a sixth only one of them found a minimum with the molecule whole. So a lower structure is missed in a few per cent or more. In 25 cases, 1.3 to 2 times the area moved the energy by 0.02 eV on average (1%), and 0.19 at most. In 27 cases on nine crystalline faces, a slab half as thick again moved it by 0.01 eV on average (1%) and 0.08 at most, but on rutile TiO₂(110) the thickness moved it by up to 0.3 eV (12%).", "adsorption_energy_eV": {"r²SCAN+rVV10": -1.75, "rev-vdW-DF2": -1.64, "RPBE-D3": -1.48, "HSE06-D3": -1.65, "ωB97M-V": -1.4, "r²SCAN+rVV10 in VASP": -1.76}, "agreement": "The 5 functionals agree on the sign. They span 0.35 eV, or 20% of r²SCAN+rVV10's value.", "lower_product_from_another_start": {"about": "So in r²SCAN+rVV10 the whole adsorbate is at best metastable. The barrier to this wasn't calculated and may be high, and other products may lie lower.", "binding": "It is split into C (bonded to the surface's Al and O) and F (bonded to the surface's Al). Within the adsorbate 1 C–F bond opened. Within the slab 1 Al–O bond opened and 1 Al–O bond formed.", "energy_from_the_same_zero_eV": {"r²SCAN+rVV10": -2.81, "rev-vdW-DF2": -2.74, "RPBE-D3": -2.66, "HSE06-D3": -2.7, "ωB97M-V": -2.6}}, "in_r²SCAN+rVV10": {"geometry": {"about": "A bond here is a distance within 0.4 Å of the sum of two covalent radii, or 0.3 Å with H.", "binding": "Its C is bonded to 1 Al and 1 O of the surface.", "bonds_to_the_surface": {"adsorbate C to surface Al (which had bonds to 3 O)": {"ang": [1.91], "bond_index_ICOBI": [0.72]}, "adsorbate C to surface O (which had bonds to 3 Al)": {"ang": [1.48], "bond_index_ICOBI": [0.94]}}, "height_of_its_lowest_C_over_the_outermost_Al_and_O_ang": 1.46, "its_most_changed_bonds_free_and_adsorbed_ang": {"C–F": [[1.275, 1.337]]}, "largest_move_in_the_slab_but_for_H_ang": {"Al": 0.46}, "shortest_distance_to_its_periodic_images_ang": 11.45}, "parts_of_the_energy_eV": {"straining_the_slab": 1.07, "straining_the_adsorbate": 0.07, "joining_the_two_in_those_shapes": -2.89}, "rVV10's_term_within_the_whole_eV": -0.15, "bader_charges_e": {"net_on_the_adsorbate's_atoms": -0.26, "at_its_closest_bonds_before_and_after": {"surface Al (which had bonds to 3 O)": [2.55, 2.52], "adsorbate C": [0.68, 0.44], "surface O (which had bonds to 3 Al)": [-1.71, -1.45]}}, "dipole_of_the_free_adsorbate_debye": 0.84, "shift_of_the_vacuum_level_on_adsorption_eV": 0.17, "moments_muB": {"free_adsorbate": 1.0, "clean_slab": 0.0, "slab_with_the_adsorbate": 1.0, "of_which_on_the_adsorbate_by_hirshfeld": 0.77}, "vibrations": {"about": "Harmonic and unscaled. The slab is fixed but for atoms bonded to the adsorbate (unless 6.5 or more times as heavy as their partner), so some modes are partly the slab's. The zero-point change is with all of it fixed. The adsorbed list has only modes with over 12% of their kinetic energy on the adsorbate. Modes against the surface are rough, and those under 100 cm⁻¹ aren't listed.", "free_per_cm": [1294], "adsorbed_per_cm": [1235, 854, 634, 560, 411, 317, 244, 233, 158], "change_of_zero_point_energy_on_adsorption_eV": 0.1}, "structure": {"about": "In Å, from the slab's nearest atom, with z along the outward normal.", "cell_ang": [[12.576, 0.0, 0.0], [-6.288, 10.891, 0.0], [0.0, 0.0, 24.0]], "adsorbate": ["C -0.21 -0.09 1.46", "F 0.94 0.13 2.12"], "nearest_atoms_of_the_slab": ["O 0.00 0.00 0.00", "Al -1.71 0.64 0.52", "O 2.64 0.68 -0.07", "O -0.93 -2.42 -0.08", "Al 1.15 1.13 -0.95", "Al 2.93 -0.97 0.12", "O 1.62 -2.03 -0.07", "O -2.86 -0.46 -0.07", "Al 0.23 -1.54 -1.26", "O -1.86 2.23 -0.05", "O 0.73 2.61 -0.04", "Al -2.46 -1.98 -0.91"]}}, "orbital_levels_from_the_vacuum_eV": {"about": "A thin slab's edges differ from a thick crystal's, and may be those of either face. An empty level within 1.2 eV of the vacuum is left out.", "r²SCAN+rVV10": {"clean_slab_over_the_whole_zone": {"highest_filled": -6.63, "lowest_empty": -1.29}, "free_adsorbate": {"highest_filled": -5.08, "lowest_empty": -3.77}, "with_the_adsorbate_on_the_mesh": {"highest_filled": -4.52, "lowest_empty": -1.62, "shares_of_those_on_the_adsorbate": [0.74, 0.68]}}, "HSE06": {"clean_slab_over_the_whole_zone": {"highest_filled": -7.37}, "free_adsorbate": {"highest_filled": -5.89, "lowest_empty": -3.22}, "with_the_adsorbate_on_the_mesh": {"highest_filled": -5.17, "lowest_empty": -1.34, "shares_of_those_on_the_adsorbate": [0.74, 0.66]}}}, "runs_below": "They are those on the slab with its adsorbate, and any that ran out of memory. The references' had like inputs, and are left out with their warnings. The first steps were stopped after six on purpose, which our DFT code can call a failure.", "run_times": ["search for poses with the learned potential PET-MAD-S 1.6.0 and D3 (142 atoms): 724 s on 16 vCPUs (Intel Xeon).", "r²SCAN+rVV10 first steps from several poses in our DFT code, 4 runs (142 atoms): 192 to 515 s each on 8 vCPUs (AMD EPYC).", "r²SCAN+rVV10 relaxation in our DFT code, 4 runs (142 atoms): 77 to 116 s each on 8 vCPUs (AMD EPYC).", "relaxations with a learned potential, and not DFT (142 atoms): 22 s on one shared H100.", "r²SCAN+rVV10 forces at displaced structures, for vibrations, in our DFT code (142 atoms): 1,842 s on 8 vCPUs (Intel Xeon).", "r²SCAN+rVV10 single point in our DFT code, 2 runs (142 atoms): 149 to 358 s each on 8 vCPUs (Intel Xeon).", "rev-vdW-DF2 and RPBE single points in our DFT code, 2 runs (142 atoms): 102 to 136 s each on 8 vCPUs (AMD EPYC).", "HSE06 single point in our DFT code, 2 runs (142 atoms): 19 to 21 s each on one H200.", "ωB97M-V single point in our DFT code, 2 runs (142 atoms): 27 to 55 s each on one H200."]}